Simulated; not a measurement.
{"formula": "CaNi2Si2", "space_group": "P4/nmm", "property": "optical response and colour of a metal", "method": {"name": "r²SCAN", "program": "dft", "known_error": "In our tests on 21 metals, its reflectance near 633 nm missed the measured one by 4 percentage points in the median, but by 19 to 28 in copper, TiN and AuAl₂, and in an earlier test by 38 in VN."}, "notes": ["The spectrum is that of independent particles, without local fields or spin–orbit coupling. The free electrons' damping isn't calculated, but taken as 0.1 eV. The transitions between bands are smeared by 0.1 eV, and their lifetimes, which would smooth peaks and dips, are left out.", "A reflectance is a flat surface's at normal incidence, and the colour is that of its mirror reflection in daylight. They and ε are means over polarisations. The film is free-standing and has that mean ε, and the sunlight is AM1.5G. The sphere is far smaller than the wavelength, and a value for a range is a mean over photon energy.", "The lowest plasmon is taken as the first energy at which ε₁ rises through zero with an ε₂ under 2, or under 5 if that zero is sharp. The strongest peak of energy loss can lie far higher. Over 8 eV ε₁ often grazes zero, so the plasmon can be many eV wide, and another zero could have counted. Its energy hasn't been tested against measurement."], "caution": "The crystal's structure or ground state is in some doubt; see the notes after the results.", "structure": {"origin_choice": 2, "cell": {"a": 3.944, "c": 9.596}, "sites": [["Ca", "2c", 0.25, 0.25, 0.2507], ["Ni", "2a", 0.75, 0.25, 0], ["Ni", "2c", 0.25, 0.25, 0.6279], ["Si", "2b", 0.75, 0.25, 0.5], ["Si", "2c", 0.25, 0.25, 0.8754]], "relaxed_in": "r²SCAN", "starting_structure": "a calculated one from the Alexandria database"}, "values": {"unscreened_plasma_energy_of_free_electrons_eV": 5.11, "least_unscreened_plasma_energy_over_polarisations_eV": 3.66, "polarisation_of_plasmon_and_onset": "across c", "lowest_plasmon_eV": 16.58, "interband_onset_eV": null, "reflectance_percent": {"450 nm": 47, "550 nm": 56, "633 nm": 62, "650 nm": 62}, "permittivity_at_633_nm": {"ε1": -6.9, "ε2": 12}, "interband_ε2": {"0.5 eV": 86, "0.75 eV": 52, "1 eV": 36, "1.25 eV": 18, "1.5 eV": 14, "2 eV": 12, "3 eV": 7.1, "5 eV": 7.3}, "plasmonic_quality_−ε1/ε2_at_633_nm": 0.56, "colour_CIELAB": {"L*": 80, "a*": 3, "b*": 10, "C*": 11}, "sunlight_absorbed_by_an_opaque_piece_percent": 35, "daylight_through_a_10_nm_film_percent": 39, "width_of_hyperbolic_range_eV": 0.0, "absorption_of_a_small_sphere_in_water_um2_per_um3": {"400 to 700 nm": 28, "700 to 1350 nm": 5.6}, "mean_interband_ε2_from_800_to_2500_nm": 38}, "ground_state": {"method": "r²SCAN", "program": "dft", "energy_above_hull_meV_per_atom": 20, "magnetic_order": "none"}, "notes_on_the_results": {"notes": ["The free electrons' plasma energy is 5.11 eV (5.7 across c and 3.7 along c). The plasmon is given for light polarised across c, where the crystal conducts best. That polarisation's ε₁ first rises through zero at 3.70 eV, but with an ε₂ of 6.4 that is too damped to count as a plasmon. The lowest zero that is sharp, or has little loss, is the plasmon at 16.58 eV.", "Up to 8 eV, the mean ε₂ of the transitions between bands has a local peak of 7.9 at 5.2 eV. For light polarised across c, the ε₂ of the transitions between bands is already over 1 at 0.3 eV, the lowest energy that is looked at, so no onset is given. A clear window, in which it stays under 1 just above the plasmon, is looked for only where the plasmon lies under 5 eV.", "At 633 nm, by axis, ε is −5.4 + 15i across c and −10 + 7.3i along c. Depending on the polarisation, it reflects 57% across c and 72% along c, a contrast of 15 points.", "The absorption of a small sphere of it in water has no strong, clear peak between 0.5 and 5 eV. The sphere's plasmon needs ε₁ near −3.5 and a small ε₂.", "From 4.82 eV to 5.64 eV, ε₁ is negative for one polarisation and positive for another, and that is the widest of several such stretches. But to count as hyperbolic it has to be larger in size than ε₂ in both, and no such range is 0.05 eV wide. Within that stretch it comes nearest at 5.25 eV, where ε is 1.3 + 8.3i across c and −1.0 + 7.0i along c.", "The remaining notes are on the crystal's structure and ground state.", "The crystal lies 20 meV per atom above another structure of this formula, one from the Materials Project in space group I4/mmm."]}, "run_times": {"this_property": ["r²SCAN single point with independent-particle optics (10 atoms, 384 k-points, 192-point k-mesh for the optics, 134 bands, k·p interpolation between the k-points): 2.3 min on 4 vCPUs (Intel Xeon)."]}}